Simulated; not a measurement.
{"formula": "LiRhPtGa", "space_group": "F-43m", "property": "Bader charges", "method": {"name": "r²SCAN, with Bader's analysis of the density", "program": "our DFT code", "known_error": "In our tests on over 100 crystals, our DFT code's and VASP's mean charges of an element differed by 0.01 e in the median, and by about 0.3 e at most, in perchlorates, where our DFT code's match a calculation with all the electrons."}, "notes": ["A Bader charge is not an oxidation state: in a salt it's usually smaller, and in an alloy it also counts how the atoms share the space.", "Our own script averages the atoms' charges, and gives any maximum of the density on a bond between two like atoms of a non-metal or metalloid to those atoms.", "Electrons between the atoms, as in an electride, count as an atom's unless the density has a maximum there.", "The values leave out spin–orbit coupling."], "structure": {"cell": {"a": 5.929}, "sites": [["Li", "4a", 0, 0, 0], ["Rh", "4c", 0.25, 0.25, 0.25], ["Pt", "4d", 0.75, 0.75, 0.75], ["Ga", "4b", 0.5, 0.5, 0.5]], "relaxed_in": "r²SCAN", "starting_structure": "a calculated one from the Alexandria database"}, "values": {"mean_charges_e": {"Li": 0.84, "Rh": -0.51, "Pt": -1.04, "Ga": 0.7}, "mean_basin_volumes_Å3": {"Li": 2.8, "Rh": 17.7, "Pt": 20.9, "Ga": 10.8}}, "ground_state": {"method": "r²SCAN", "program": "our DFT code", "energy_above_hull_meV_per_atom": 0, "magnetic_order": "none"}, "run_times": {"this_property": ["Our DFT code, r²SCAN single point with Bader charges (4 atoms, 16×16×16 k-mesh): 18 s on 4 vCPUs (Intel Xeon)."]}}